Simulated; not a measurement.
{"formula": "Ba4Ir3O10", "space_group": "P2_1/c", "property": "magnetic ground state among collinear orders", "method": {"name": "r²SCAN", "program": "dft", "known_error": "On oxides and halides that come out as metals without a U in our tests, it told rightly whether a magnet has a net moment or is an antiferromagnet in 25 of 44, and gave moments to 32 of 38 that have no magnetic order."}, "notes": ["The moments are spins alone, and a site's is that within a sphere whose radius is about 0.4 of its atom's shortest bond.", "A label such as Ir2 counts that element's sites, in the structure's order.", "The values with spin–orbit coupling rest on a further run, with no atom moved and the spins started along c. All the others leave it out.", "Without a U, r²SCAN can turn an insulating oxide or halide with moments into a metal.", "r²SCAN can give a metal moments that are too large, or that the real one lacks, and can choose the wrong order."], "caution": "Some of these results are doubtful; see the notes after them.", "structure": {"cell": {"a": 7.274, "b": 13.117, "c": 5.786, "beta": 112.56}, "sites": [["Ba", "4e", 0.0833, 0.1374, 0.5354], ["Ba", "4e", 0.4843, 0.1103, 0.2381], ["Ir", "2a", 0, 0, 0], ["Ir", "4e", 0.2412, 0.6499, 0.6332], ["O", "4e", 0.0741, 0.151, 0.0224], ["O", "4e", 0.2224, 0.5256, 0.8393], ["O", "4e", 0.2114, 0.5416, 0.3662], ["O", "4e", 0.2367, 0.7273, 0.9318], ["O", "4e", 0.4695, 0.1491, 0.7296]], "relaxed_in": "r²SCAN", "starting_structure": "a measured one from the Crystallography Open Database"}, "values": {"magnetic_order": "ferromagnetic", "kind_of_order_is_decided_in_this_method": false, "net_moment_μB_per_formula_unit": 1.0, "magnetisation_T": 0.046, "site_moments_μB": {"Ir2": 0.2, "O4": 0.08, "O5": 0.06}, "spin_polarisation_at_fermi_level_percent": -94, "whole_band_gap_of_the_insulating_spin_eV": 0.71, "with_spin_orbit": {"sizes_of_spin_moments_μB": {"Ir": 0.08}, "net_spin_moment_μB_per_formula_unit": 0.53}, "without_it_on_the_same_k_points": {"sizes_of_spin_moments_μB": {"Ir": {"from": 0.01, "to": 0.21}}, "net_spin_moment_μB_per_formula_unit": 1.0}, "list_of_orders": [{"order": "parallel spins", "energy_meV_per_magnetic_atom": 0}, {"order": "spins opposed in all of the Ir2–Ir2 pairs at 5.10 Å, none at 5.79 Å and none at 5.95 Å", "energy_meV_per_magnetic_atom": 0.2}, {"order": "spins opposed in all of the Ir2–Ir2 pairs at 5.10 Å, none at 5.79 Å and all at 5.95 Å", "energy_meV_per_magnetic_atom": 1.9}, {"order": "spins opposed in all of the Ir2–Ir2 pairs at 5.79 Å (0.2 μB on only half of the Ir)", "energy_meV_per_magnetic_atom": 6.7}]}, "ground_state": {"method": "r²SCAN", "program": "dft", "energy_above_hull_meV_per_atom": 0}, "notes_on_the_results": {"notes": ["By their coarse meshes of k-points, the list's energies can be several meV off.", "The polarisation is averaged over about 0.1 eV, and is negative since it favours the minority spin.", "The magnetic order is undecided, since the lowest states are too close to rank with confidence. One of them has opposed spins and no net moment, and the values are for another. The pairs that O bridges at over 140° are Ir–O–Ir at 3.91 Å (156°).", "No state is clearly lower than this one, of those found from 11 collinear starts. The list's distances and energies, per magnetic atom, are from rougher runs with fewer k-points, on the structure relaxed from parallel spins. With the two compared states relaxed and with the full k-points, the best other state lies 0.8 meV per magnetic atom lower. That is so slight that parallel spins are shown by convention. The list leaves out the state without moments, which lies at +23. The atoms that count as magnetic here are 2/3 of the Ir.", "It is a half-metal, with its gap in the majority spin. The polarisation's average reaches an edge of that gap, so the polarisation isn't a half-metal's 100% in the other spin, and the crystal may only be near one.", "Spin–orbit coupling takes the ground state's density of states at the Fermi level from 0.24 to 0.36 per eV per atom."]}}